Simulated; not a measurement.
{"property": "core-level binding energies and their shifts (XPS)", "surface": "bare NiSi(010), in the setting Pnma, whose b is the shortest axis", "species": "HCHO (formaldehyde), adsorbed whole. Its O is bonded to 1 Si of the surface; its C is bonded to 1 Si of the surface.", "structure_from": "r²SCAN+rVV10 in our DFT code relaxed it, after a search with a learned potential. It's the lowest structure found in which the adsorbate stays whole, and its reactions, which may lead lower, weren't searched for. In that functional it lies at -2.75 eV from the clean slab and the free adsorbate.", "series": ["Core levels after adsorption of HCHO on bare silicides and aluminides, changing the compound"], "slab": "The slab was cut from the bulk crystal, with 5 atomic layers. The lowest 2 are held at the bulk's places. Here its cell has 40 Ni, 40 Si, C, O and 2 H in all, on 1.13 nm², which makes 0.89 of the added species per nm². This five-layer slab takes a (1×2) distortion of up to 0.5 Å, which is calculated and not a measured one, and an adsorbate can change it. The clean face is metastable, as a rearranged form of a slab of 80 atoms lies about 0.1 eV lower in r²SCAN+rVV10.", "definition": "A binding energy is the energy that takes one electron out of that atom's core shell, with the other electrons relaxed and the nuclei held, as in the main line of an X-ray photoelectron spectrum (XPS). It counts from the Fermi level. For a shift from a gas, the clean face's work function is added. A shift is this line less the other, so that a positive one is a higher binding energy. Its initial-state part is the change in the depth of the shell's Kohn–Sham level without a hole, and its final-state part is the rest, which is negative where the hole is better screened. Satellites, multiplets and vibrations are left out.", "method": "Plane-wave PAW DFT in VASP 6.6.1, in r²SCAN, RPBE and PBEsol, all on that one structure, with a cutoff of 450 eV, real-space projectors, Gaussian smearing of 0.15 eV, a shifted 3×3 mesh, and the Coulomb kernel cut off across the vacuum. The PAW files are Ni, Si_GW, C, O and H. Each energy is the difference of two self-consistent total energies, with and without the hole (ΔSCF). The hole is spherical and has no spin, and the rest of the core is frozen. The runs have no spin. The electron goes to the Fermi level. Our own classical correction, for a charge and its mirror image with the calculated dipole, takes out the repulsion of the hole's periodic images. Charges are Bader's, from critic2, and count the hole's own. They're only a rough guide to a shift, since a hole makes its atom's basin swell, and the border between two atoms of one element moves easily. So a species' gain of Bader electrons overstates what the hole draws from the slab, most of all where its atom is bonded to the surface. A bond here is a distance within about 0.4 Å of the sum of two covalent radii.", "scale": "The calculation gives only differences, so each functional is made to match one measured line of each element, which no shift depends on: O 1s at 539.9 eV in H2O gas (as given by Ozaki et al., 2016); C 1s at 290.84 eV in CH4 gas (as given by Wang and Chong, 2025); Si 2p3/2 at 107.1 eV in SiH4 gas (our estimate from the 107.3 eV that Ozaki et al., 2016 give for Si 2p, which we take for the doublet's centre); Ni 2p3/2 at 852.8 eV from the Fermi level in NiAl (as given by Hsu et al., 1988).", "known_errors": "Our lab check was on faces of metals, clean and with atoms or small molecules. r²SCAN missed 19 measured shifts of the substrate's own top atoms by 0.07 eV on average, or 20% of their mean size (RPBE by 0.06 eV and PBEsol by 0.06 eV), and by 0.1 at most, and had the right sign in 15 of the 15 of 0.2 eV or more. It missed 34 binding energies by 0.20 eV on average, or 0.05% (RPBE by 0.26 eV and PBEsol by 0.27 eV), and by 0.7 at most. In a change of those from one species or surface to another it missed by 0.29 eV, or 23% of the changes' mean size. That met our own marks. It had no case like this one, with such a species on this sort of substrate, so these values' errors may be larger. The scale of Ni is set in a metallic crystal, and carries over to other materials less well. On such scales r²SCAN's binding energies of gases were off from measurements by -0.1 to +0.1 eV for Sn, -1.2 to -0.3 eV for Ti, -1.1 to -0.3 eV for Cr, +0.3 to +0.4 eV for Fe and +0.2 to +0.9 eV for Co (at most 0.3%), and no other element was tested. A distance between such a line and another element's has that error too, and shifts between like compounds should be surer. On the molecules by which we chose the PAW files, r²SCAN's shifts differed on average from those of all-electron PySCF, whose whole core relaxes, by 0.03 eV for O (2%; 8 molecules; 0.05 eV in the final-state part alone), 0.05 eV for C (1%; 10 molecules; 0.03 eV in the final-state part alone), 0.18 eV for Si (7%; 6 molecules; 0.11 eV in the final-state part alone) and 0.08 eV for Ni (8%; 3 molecules; 0.23 eV in the final-state part alone). In tests on Al, Cu or Ru, a line moved by 0.02 eV on average and 0.07 at most with the holes twice as far apart, at the same coverage (6 holes, in PBEsol); by 0.01 eV on average and 0.02 at most with a finer k-mesh (6 holes, in PBEsol); by 0.04 eV on average and 0.14 at most with a cutoff of 600 eV and exact projectors (6 holes, in r²SCAN). At the top of a tall species the holes' distance moved one by 0.11 eV. No thicker slab of a metal was tested. No shift of a surface species from a free molecule was checked against measurements, and such a one also has the error of the face's vacuum level. The lines are for this coverage, and include the field of the species in the other cells. In three PBEsol tests outside metals, a quarter of the coverage moved a line by 0.14 to 0.37 eV, or 14 to 27% of the species' change to the vacuum level. A line also depends on its structure: bonds 0.02 Å shorter moved one molecule's Hf 4f by 0.22 eV.", "substrate": {"about": "Its own lines are of a hole in a supercell of 96 atoms of the bulk crystal, at the slab's calculated lattice. The scales' crystals have lattices of their own, so even a pure metal's line can differ a little from the one that sets its scale.", "binding_energy_eV": {"Ni 2p3/2": {"r²SCAN": 853.74, "RPBE": 853.68, "PBEsol": 853.66}, "Si 2p3/2": {"r²SCAN": 99.57, "RPBE": 99.68, "PBEsol": 99.77}}, "clean_face's_work_function_eV": {"r²SCAN": 4.72, "RPBE": 4.54, "PBEsol": 4.73}, "work_function_with_the_species_in_r²SCAN_eV": 4.72}, "lines": [{"line": "O 1s", "atom": "O1", "which_is": "O in HCHO, bonded to C, and to Si of the surface", "atoms_like_it_with_itself": 1, "bond_lengths_ang": {"C": [1.44], "surface Si": [1.66]}, "height_over_the_clean_face's_outermost_heavy_atom_ang": 1.5, "binding_energy_eV": {"r²SCAN": 531.05, "RPBE": 531.07, "PBEsol": 531.21}, "shifts": [{"from": "free HCHO's O bonded to C", "eV": {"r²SCAN": -3.67, "RPBE": -3.85, "PBEsol": -3.67}, "initial-state_part_in_r²SCAN_eV": 0.13, "final-state_part_in_r²SCAN_eV": -3.8}], "in_r²SCAN": {"bader_charge_without_and_with_the_hole_e": [-1.36, -0.82], "species'_gain_of_bader_electrons_with_the_hole": 0.44, "correction_for_the_hole's_images_already_included_eV": -0.01}}, {"line": "C 1s", "atom": "C2", "which_is": "C in HCHO, bonded to 2 H and O, and to Si of the surface", "atoms_like_it_with_itself": 1, "bond_lengths_ang": {"H": [1.09, 1.1], "O": [1.44], "surface Si": [1.95]}, "height_over_the_clean_face's_outermost_heavy_atom_ang": 1.7, "binding_energy_eV": {"r²SCAN": 285.05, "RPBE": 285.06, "PBEsol": 285.11}, "shifts": [{"from": "free HCHO's C bonded to 2 H and O", "eV": {"r²SCAN": -4.87, "RPBE": -4.88, "PBEsol": -4.74}, "initial-state_part_in_r²SCAN_eV": -0.95, "final-state_part_in_r²SCAN_eV": -3.92}], "in_r²SCAN": {"bader_charge_without_and_with_the_hole_e": [-0.13, -0.79], "species'_gain_of_bader_electrons_with_the_hole": 0.47, "correction_for_the_hole's_images_already_included_eV": -0.02}}, {"line": "Si 2p3/2", "atom": "Si3", "which_is": "surface Si bonded to 4 Ni and Si, and to C of the species", "atoms_like_it_with_itself": 1, "bond_lengths_ang": {"Ni": [2.3, 2.41, 2.43, 2.44], "Si": [2.46], "species C": [1.95]}, "height_over_the_clean_face's_outermost_heavy_atom_ang": 0.2, "binding_energy_eV": {"r²SCAN": 99.22, "RPBE": 99.32, "PBEsol": 99.44}, "shifts": [{"from": "the substrate's own line", "eV": {"r²SCAN": -0.34, "RPBE": -0.36, "PBEsol": -0.33}, "initial-state_part_in_r²SCAN_eV": -0.43, "final-state_part_in_r²SCAN_eV": 0.09}], "in_r²SCAN": {"bader_charge_without_and_with_the_hole_e": [0.85, -0.11], "correction_for_the_hole's_images_already_included_eV": 0.0}}, {"line": "Si 2p3/2", "atom": "Si4", "which_is": "surface Si bonded to 4 Ni and Si, and to O of the species", "atoms_like_it_with_itself": 1, "bond_lengths_ang": {"Ni": [2.26, 2.34, 2.4, 2.44], "Si": [2.58], "species O": [1.66]}, "height_over_the_clean_face's_outermost_heavy_atom_ang": 0.1, "binding_energy_eV": {"r²SCAN": 99.74, "RPBE": 99.81, "PBEsol": 99.91}, "shifts": [{"from": "the substrate's own line", "eV": {"r²SCAN": 0.18, "RPBE": 0.14, "PBEsol": 0.14}, "initial-state_part_in_r²SCAN_eV": -0.01, "final-state_part_in_r²SCAN_eV": 0.19}], "in_r²SCAN": {"bader_charge_without_and_with_the_hole_e": [1.13, 0.49], "correction_for_the_hole's_images_already_included_eV": 0.0}}], "agreement_of_the_functionals": {"shifts_whose_sign_they_agree_on": 4, "shifts_whose_sign_they_disagree_on": 0, "their_mean_span": "0.10 eV, or 4% of the shifts' mean size"}, "clean_face's_top_atoms'_binding_energies_in_r²SCAN_eV": ["Si bonded to 4 Ni and Si, 0.0 Å deep: 98.99", "Si bonded to 5 Ni, 0.0 Å deep: 99.49", "Si bonded to 6 Ni and Si, 1.7 Å deep: 99.35"], "structure": {"about": "In Å, with z along the outward normal. The atoms with lines are numbered, and the rest of the species and the slab's nearest atoms follow.", "cell_ang": [[10.179, 0.0, 0.0], [0.0, 11.095, 0.0], [0.0, 0.0, 20.0]], "atoms": ["O1 0.00 0.00 0.00", "C2 -1.15 0.84 0.20", "Si3 -1.99 1.63 -1.37", "Si4 0.27 -0.79 -1.44", "H -1.91 0.25 0.73", "H -0.84 1.65 0.86", "Ni -1.32 -2.38 -1.59", "Ni -3.74 3.11 -1.55", "Ni -1.16 0.12 -3.05", "Ni 1.25 -2.97 -1.65", "Ni -3.68 0.72 -2.87", "Ni 1.37 0.76 -2.98", "Ni -1.26 3.94 -1.64", "Si -0.29 2.34 -3.01", "Si 2.26 -1.42 -2.95", "Si -0.29 -3.34 -3.24", "Si -2.83 4.20 -3.22", "Si 0.46 -0.40 -4.75", "Si -2.11 1.30 -4.76", "Si -2.78 -1.47 -3.02", "Ni 1.24 3.16 -1.60"]}, "run_times": ["the ground state of a slab in VASP, in PBEsol and then RPBE and then r²SCAN (84 atoms): 1,259 s on 16 vCPUs (Intel Xeon).", "a core hole of a slab in VASP, in PBEsol and then RPBE and then r²SCAN, 4 runs (84 atoms): 1,453 to 2,066 s each on 16 vCPUs (AMD EPYC, Intel Xeon)."]}